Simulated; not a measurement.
{"formula": "Ca4YO(BO3)3", "space_group": "Cm", "property": "Bader charges", "method": {"name": "r²SCAN, with Bader's analysis of the density", "program": "our DFT code", "known_error": "In our tests on over 100 crystals, our DFT code's and VASP's mean charges of an element differed by 0.01 e in the median, and by about 0.3 e at most, in perchlorates, where our DFT code's match a calculation with all the electrons."}, "notes": ["Sites are numbered by element in the order of the structure's list, and are given only where an element's atoms differ by 0.05 e or more.", "A Bader charge is not an oxidation state: in a salt it's usually smaller, and in an alloy it also counts how the atoms share the space.", "Our own script averages the atoms' charges, and gives any maximum of the density on a bond between two like atoms of a non-metal or metalloid to those atoms.", "The remaining notes are on the crystal's structure and ground state.", "The gap in r²SCAN is typically 20 to 30% too narrow, by our tests."], "values": {"mean_charges_e": {"Ca": 1.61, "Y": 2.27, "B": 2.4, "O": -1.59}, "charges_of_unlike_sites_e": {"O1": -1.48, "O2": -1.6, "O3": -1.61, "O4": -1.61, "O5": -1.61, "O6": -1.6}, "mean_basin_volumes_Å3": {"Ca": 11.8, "Y": 12.8, "B": 1.6, "O": 15.8}}, "structure": {"cell": {"a": 8.056, "b": 15.989, "c": 3.524, "beta": 101.22}, "sites": [["Ca", "4b", 0, 0.1121, 0], ["Ca", "4b", 0.1206, 0.317, 0.326], ["Y", "2a", 0.3615, 0, 0.6756], ["B", "2a", 0.7316, 0, 0.3722], ["B", "4b", 0.3081, 0.194, 0.7538], ["O", "2a", 0.1898, 0, 0.0958], ["O", "2a", 0.557, 0, 0.2762], ["O", "4b", 0.1494, 0.1729, 0.5569], ["O", "4b", 0.3179, 0.4254, 0.4201], ["O", "4b", 0.3297, 0.2684, 0.9514], ["O", "4b", 0.4442, 0.1411, 0.7492]], "relaxed_in": "r²SCAN", "starting_structure": "a calculated one from the Materials Project"}, "ground_state": {"method": "r²SCAN", "program": "our DFT code", "energy_above_hull_meV_per_atom": 2, "magnetic_order": "none"}, "run_times": {"this_property": ["Our DFT code, r²SCAN single point with Bader charges (18 atoms, 192 k-points): 14 s on 16 vCPUs (AMD EPYC)."]}}